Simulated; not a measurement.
{"formula": "Ba(VO)2(PO4)2", "space_group": "P2_1/c", "property": "orbital make-up of the electronic states", "method": {"name": "r²SCAN+U (U = 1 eV on V), with Löwdin's projections of the states", "program": "our DFT code", "known_error": "In our tests on eleven compounds of Cr to Ni, VASP's U, which acts on other orbitals than our DFT code's, gave the d states 1 to 9 points more of the valence edge, in one made the lowest empty state another band's, and moved the d states' centre up by up to 0.4 eV and the anion's p down by up to 0.6 in the five where those were compared, while another choice of orbitals often changes a share by 10 to 60% of itself."}, "notes": ["Our DFT code projects the states on free atoms' orbitals, made orthogonal by Löwdin's method, and our own script averages over energy, so counts and shares are approximate.", "A shell's centre is the mean energy of the middle 80% of its filled states, over all its element's atoms, and its marks are the means around their 10% and 90% points. Its count includes its share of the bonds, so a formally empty shell has one too.", "What a shell has below the lowest energy that is counted, as in the 2s bands of N, O and F, is left out, so its count can be short.", "Energies are from the valence-band top, and states are counted down to −12 eV, or −17 for Ba 5p. A shell may have gaps between its marks, so its centre is a mean and needn't be a level. Weight in a distant band can pull a mark far out, and the centre too.", "The U lowers the filled states of the shell that it acts on and raises the empty ones, so these figures depend on its size.", "The shares of the highest filled and the lowest empty state are means over any states that are degenerate with them. Those within 0.3 eV can differ, since a flatter band nearby can outweigh that state.", "The rest of the states lies in shells that aren't named, such as most elements' outer s, or in no orbital, as between the atoms. Most metals' empty p shells aren't projected on, so their neighbours' counts and shares take in part of that weight.", "The empty d shell of Ba is projected on for the shares, and not for the counts.", "The d shell of Ba is wide enough to take in part of the neighbours' states, so its weight in the filled states can be too high.", "These states are calculated without spin–orbit coupling, which would split Ba 5p.", "The remaining notes are on the crystal's structure and ground state.", "r²SCAN+U can choose the wrong magnetic order, or give one to a crystal that really has none.", "A U can give moments to a compound with one d electron that really has none, as it does the metal SrVO₃, and VO₂, whose ions really pair."], "caution": "The crystal's structure or ground state is in some doubt; see the notes after the results.", "structure": {"cell": {"a": 5.238, "b": 9.218, "c": 16.266, "beta": 92.77}, "sites": [["Ba", "4e", -0.0026, 0.2037, 0.1825], ["V", "4e", 0.1224, 0.684, 0.5639], ["V", "4e", 0.4567, 0.048, 0.3419], ["P", "4e", 0.3805, 0.094, 0.8299], ["P", "4e", 0.3885, 0.2031, 0.5255], ["O", "4e", 0.1368, 0.0713, 0.8779], ["O", "4e", 0.1511, 0.1958, 0.0248], ["O", "4e", 0.1698, 0.6708, 0.117], ["O", "4e", 0.1952, 0.5223, 0.8027], ["O", "4e", 0.347, 0.5152, 0.2585], ["O", "4e", 0.3553, 0.7141, 0.4728], ["O", "4e", 0.3614, 0.1042, 0.4512], ["O", "4e", 0.3739, 0.5569, 0.6195], ["O", "4e", 0.3746, 0.1239, 0.6091], ["O", "4e", 0.3907, 0.2506, 0.2958]], "relaxed_in": "r²SCAN+U (U = 1 eV on V)", "starting_structure": "a measured one from the Crystallography Open Database"}, "values": {"filled_shells": {"Ba 5p": {"electrons_per_atom": 5.9, "centre_eV": -11.57, "lower_mark_eV": -11.7, "upper_mark_eV": -10.4}, "V 3d": {"electrons_per_atom": 3.0, "centre_eV": -3.34, "lower_mark_eV": -6.5, "upper_mark_eV": -0.1}, "P 3p": {"electrons_per_atom": 1.0, "centre_eV": -6.44, "lower_mark_eV": -7.3, "upper_mark_eV": -3.7}, "O 2p": {"electrons_per_atom": 5.0, "centre_eV": -4.03, "lower_mark_eV": -7.3, "upper_mark_eV": -2.0}}, "shares_within_0.3_eV_of_the_valence_band_top_percent": {"V 3d": 73, "O 2p": 23, "P 3p": 1, "Ba 5d": 1, "the rest": 2}, "shares_within_0.3_eV_of_the_conduction_band_bottom_percent": {"V 3d": 72, "O 2p": 23, "Ba 5d": 1, "P 3p": 1, "the rest": 4}, "shares_of_the_highest_filled_state_percent": {"V 3d": 70, "O 2p": 27, "Ba 5d": 1, "P 3p": 1, "the rest": 1}, "shares_of_the_lowest_empty_state_percent": {"V 3d": 73, "O 2p": 20, "Ba 5d": 2, "P 3p": 1, "the rest": 4}}, "ground_state": {"method": "r²SCAN+U", "program": "our DFT code", "energy_above_hull_meV_per_atom": 6, "magnetic_order": "antiferromagnetic"}, "notes_on_the_results": {"notes": ["The highest energy at which Ba 5p holds most of the states is −11.42 eV, and the next band begins 1.65 eV above that.", "The remaining notes are on the crystal's structure and ground state.", "The electrons with a U may settle in several states, and this is the lowest that a search found in this cell."]}, "run_times": {"this_property": ["Our DFT code, r²SCAN+U single point with density of states (120 atoms, 3×3×3 k-mesh, 144-point k-mesh for the density of states, spin-polarised): 37 min on 16 vCPUs (AMD EPYC).", "Our DFT code, r²SCAN+U single point with density of states (120 atoms, 3×3×3 k-mesh, 144-point k-mesh for the density of states, spin-polarised): 14 min on 32 vCPUs (AMD EPYC).", "Together these used 18 vCPU-hours.", "Of these, the runs added for the analysis of the shells (methods run: r²SCAN+U) used 9.9 vCPU-hours.", "Of these, the runs added for the analysis of the band edges (methods run: r²SCAN+U) used 7.6 vCPU-hours.", "A calculation may also rest on runs that weren't added for it."]}}